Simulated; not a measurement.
{"formula": "KAuSe2", "space_group": "P4/mbm", "property": "effective masses", "method": {"name": "r²SCAN+rVV10 without spin–orbit coupling or phonons, as the bare bands' conductivity masses, averaged over each edge's carriers at 300 K", "program": "The DFT code and BoltzTraP2 26.3.1", "known_error": "In our tests against HSE06 with spin–orbit coupling, r²SCAN's mean masses were 8% off for the electrons of 12 semiconductors and 13% off for the holes of nine, which were mostly too light."}, "notes": ["A carrier's mass is the harmonic mean over directions.", "The distance to the next band is the least at one k-point, among the states within 0.1 eV of the edge.", "Coordinates of k are in the reciprocal axes of the conventional cell."], "caution": "The crystal's structure or ground state is in some doubt; see the notes after the results.", "values": {"electron_mass_mₑ": 0.69, "electron_masses_by_direction_mₑ": {"in the ab plane": 3.4, "along c": 0.27}, "electron_density_of_states_mass_mₑ": 3.4, "effective_density_of_conduction_states_at_300_K_per_cm3": 1.6e+20, "conduction_bottom_at": "near k = (0.5, 0.5, 0.22)", "distance_to_the_next_conduction_band_eV": 0.0, "hole_mass_mₑ": 1.5, "hole_masses_by_direction_mₑ": {"in the ab plane": 1.1, "along c": 4.8}, "hole_density_of_states_mass_mₑ": 1.9, "effective_density_of_valence_states_at_300_K_per_cm3": 6.4e+19, "valence_top_at": "Γ", "distance_to_the_next_valence_band_eV": 0.42}, "structure": {"cell": {"a": 7.643, "c": 3.679}, "sites": [["K", "2a", 0, 0, 0], ["Au", "2d", 0, 0.5, 0], ["Se", "4h", 0.155, 0.655, 0.5]], "relaxed_in": "r²SCAN+rVV10", "starting_structure": "a measured one from the Crystallography Open Database"}, "ground_state": {"method": "r²SCAN+rVV10", "program": "dft", "energy_above_hull_meV_per_atom": 0, "magnetic_order": "none"}, "notes_on_the_results": {"notes": ["Two bands meet at the conduction bottom.", "The remaining notes are on the crystal's structure and ground state.", "Learned potentials relaxed some other structures of this formula and put them higher, and DFT didn't calculate them, so one may still be lower.", "At its size, the gap in r²SCAN+rVV10 is typically 20 to 40% too narrow, by our tests, and can be under half the real one."]}, "run_times": {"this_property": ["r²SCAN+rVV10 single point with band energies, 2 runs (8 atoms, 108 k-points): 10 s (bands at 2 k-points) and 14 s (bands at 40 k-points) on 4 vCPUs (AMD EPYC).", "r²SCAN+rVV10 single point with band energies, 5 runs (8 atoms, 108 k-points): from 10 s (bands at 263 k-points) to 15 s (bands at 320 k-points) on 16 vCPUs (AMD EPYC), summing to 61 s.", "BoltzTraP2, band interpolation and Boltzmann transport (8 atoms, 4 bands, 721 irreducible k-points): 17 s on 4 vCPUs (AMD EPYC).", "Together these used 19 vCPU-minutes."]}}